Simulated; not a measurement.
{"formula": "ZrTi4Cu", "space_group": "P4/mmm", "property": "orbital make-up of the electronic states", "method": {"name": "r²SCAN, with Löwdin's projections of the states", "program": "our DFT code", "known_error": "In our tests on 61 crystals, our DFT code and VASP agreed within 0.05 eV on a centre and 1 point on a share nine times in ten, but another choice of orbitals often changes a share by 10 to 60% of itself, and typically moves a centre by 0.1 eV, or by 0.3 for an early metal's d and 0.7 for a metal's p."}, "notes": ["Our DFT code projects the states on free atoms' orbitals, made orthogonal by Löwdin's method, and our own script averages over energy, so counts and shares are approximate.", "A shell's centre is the mean energy of the middle 80% of its filled states, over all its element's atoms, and its marks are the means around their 10% and 90% points. Its count includes its share of the bonds, so a formally empty shell has one too.", "Energies are from the Fermi level, and states are counted down to −12 eV, or −17 for Zr 4d and Ti 3d. A shell may have gaps between its marks, so its centre is a mean and needn't be a level. Weight in a distant band can pull a mark far out, and the centre too.", "Densities of states are of both spins, and are converged to about 5%, except beside narrow peaks and in dips. Those at the Fermi level are averaged over about 0.1 eV, so beside a steep edge they take in its tail.", "The rest of the states lies in shells that aren't named, such as most elements' outer s, or in no orbital, as between the atoms. Most metals' empty p shells aren't projected on, so their neighbours' counts and shares take in part of that weight."], "values": {"filled_shells": {"Zr 4d": {"electrons_per_atom": 3.3, "centre_eV": -1.43, "lower_mark_eV": -2.8, "upper_mark_eV": -0.3}, "Ti 3d": {"electrons_per_atom": 2.9, "centre_eV": -1.32, "lower_mark_eV": -3.1, "upper_mark_eV": -0.4}, "Cu 3d": {"electrons_per_atom": 9.7, "centre_eV": -3.58, "lower_mark_eV": -4.1, "upper_mark_eV": -2.6}}, "states_at_the_fermi_level_per_eV_per_atom": 0.87, "mean_states_per_eV_per_atom_in_ranges_from_the_fermi_level": {"−1.5 to 0 eV": 1.2, "−0.3 to 0 eV": 0.8, "0 to 0.3 eV": 1.15, "0 to 1.5 eV": 1.51}, "shares_at_the_fermi_level_percent": {"Ti 3d": 55, "Zr 4d": 23, "Cu 3d": 1, "the rest": 20}, "states_at_the_fermi_level_per_eV_per_atom_of_its_element": {"Zr 4d": 1.21, "Ti 3d": 0.72, "Cu 3d": 0.077}}, "structure": {"cell": {"a": 2.934, "c": 12.011}, "sites": [["Zr", "1a", 0, 0, 0], ["Ti", "2g", 0, 0, 0.3569], ["Ti", "2h", 0.5, 0.5, 0.1977], ["Cu", "1d", 0.5, 0.5, 0.5]], "relaxed_in": "r²SCAN", "starting_structure": "a calculated one from the Alexandria database"}, "ground_state": {"method": "r²SCAN", "program": "our DFT code", "energy_above_hull_meV_per_atom": 57, "magnetic_order": "none"}, "notes_on_the_results": {"notes": ["Within 1.5 eV of the Fermi level the density of states, per eV and atom and averaged over about 0.1 eV, is highest (2.45) at +1.25 eV. Within 1.5 eV of the Fermi level it is lowest (0.71) at −0.25 eV."]}, "run_times": {"this_property": ["Our DFT code, r²SCAN single point with density of states (6 atoms, 432 k-points, 2,904-point k-mesh for the density of states): 34 s on 4 vCPUs (AMD EPYC)."]}}